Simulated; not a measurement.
{"formula": "Mn4OF6", "space_group": "P4_2/nmc", "property": "electric field gradients and quadrupole couplings", "method": {"name": "r²SCAN+U (U = 1.7 eV on Mn)", "program": "dft", "known_error": "In our tests on 74 crystals, none a known magnet or with a U, 83 quadrupole couplings lay typically 10% from the measured ones, but small ones can be far off, and in four salts with nearly degenerate d orbitals Fe's Mössbauer splittings were mostly 1.6 to 3 times too large."}, "notes": ["The gradients are for atoms at rest. Vzz is the tensor's principal value of largest size. A coupling is the size of eQVzz/h, for the isotope's tabulated quadrupole moment Q (Stone, IAEA, INDC(NDS)-0833, 2021). A site's number counts its element's sites in the structure's order.", "The remaining notes are on the crystal's structure and ground state.", "In our tests on five chlorides and bromides, the gap in r²SCAN with a U was up to 1.5 eV too narrow. We have tested no fluoride, whose gap may be several eV too narrow.", "r²SCAN+U can choose the wrong magnetic order, or give one to a crystal that really has none."], "caution": "Some of these results are doubtful; see the notes after them.", "values": {"sites": {"Mn": {"Vzz_1e21_V_per_m2": -6.56, "asymmetry": 0.14, "Vzz_axis": "along its bonds to F and O", "isotope": "55Mn", "quadrupole_coupling_size_MHz": 52.3, "highest_NQR_line_MHz": 15.6}, "O": {"Vzz_1e21_V_per_m2": -0.72, "asymmetry": 0.0, "isotope": "17O", "quadrupole_coupling_size_MHz": 0.449, "highest_NQR_line_MHz": 0.135}, "F1": {"Vzz_1e21_V_per_m2": -0.4, "asymmetry": 0.94}, "F2": {"Vzz_1e21_V_per_m2": -2.45, "asymmetry": 0.49}}}, "structure": {"origin_choice": 2, "cell": {"a": 7.169, "c": 5.151}, "sites": [["Mn", "8g", 0.25, 0.0003, 0.0557], ["O", "2a", 0.75, 0.25, 0.75], ["F", "4d", 0.25, 0.25, 0.3325], ["F", "8f", 0.5409, 0.4591, 0.25]], "relaxed_in": "r²SCAN+U (U = 1.7 eV on Mn)", "starting_structure": "a calculated one from the Materials Project"}, "ground_state": {"method": "r²SCAN+U", "program": "dft", "energy_above_hull_meV_per_atom": 4, "magnetic_order": "antiferromagnetic"}, "notes_on_the_results": {"notes": ["Among the atoms of Mn, Vzz lies along 4 different directions.", "By Löwdin's projections, Mn's d orbitals hold 5.20 electrons, and dxy + dx²−y² − (dxz + dyz)/2 − dz² is −0.04, with z along the axis of Vzz. These counts move charge from anions to cations, so they compare only between sites with like neighbours, and to about 0.03 electron. A positive imbalance makes Vzz more positive, but uneven p orbitals, which aren't counted, often outweigh it.", "The gradients are those of the magnetic state, whose order, uneven filling of the orbitals or slight distortion can give a site a gradient or an asymmetry that the structure's symmetry forbids. Where it makes a site's atoms differ, the largest is given. Vzz runs from −2.45 to −2.30 at F2. An NQR line leaves out the hyperfine field of that order, which would split it.", "Where the asymmetry is near 1, Vzz's sign and axis say little.", "The remaining notes are on the crystal's structure and ground state.", "Learned potentials relaxed some other structures of this formula and put them higher, and DFT didn't calculate them, so one may still be lower.", "In its magnetic order, a distortion shifts atoms by up to 0.02 Å, which is averaged out in the structure that is given."]}, "run_times": {"this_property": ["r²SCAN+U single point with electric field gradients (22 atoms, 144 k-points, spin-polarised): 43 s on 16 vCPUs (AMD EPYC).", "r²SCAN+U single point (22 atoms, 144 k-points, spin-polarised): 59 s on 16 vCPUs (AMD EPYC).", "Together these used 27 vCPU-minutes."]}}